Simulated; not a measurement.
{"step": "C2H6* → 2 CH3*", "face": "Ru(10-11)", "about": "Part of a network of reactions for the thermal atomic layer deposition of Ru on itself. The slab was cut from the crystal at rev-vdW-DF2's lattice (a = 2.711, c = 4.276 Å), and is 6.5 Å thick, with its lowest 50% of atoms held. In rev-vdW-DF2 its surface energy is 10% above that of the lowest face that was tried, (0001). In rev-vdW-DF2's tests of this slab with Cl, CO and an adatom, a finer k-mesh than the energies' moved an energy of adsorption by up to 0.02 eV (1.0%), a wider cell (where the site was the same) by 0.008 eV (0.4%), and more held layers by 0.09 eV (4.8%), where the percentages are of those energies' mean size.", "method": "Plane-wave PAW DFT in our DFT code. rev-vdW-DF2 made the structures and vibrations, from starts that learned potentials proposed, and r²SCAN+rVV10, optB88-vdW and RPBE are single points on those structures. optB88-vdW is close kin to rev-vdW-DF2, so their agreement shows little, and RPBE has no dispersion, so it binds large fragments too weakly. A star marks what is adsorbed. Each fragment is alone in its cell on a clean face, where a film that grows is crowded and rough. Energies are electronic, with no zero-point energy unless they say so. The slab is Ru56, with its lowest 28 atoms held, in a cell of 0.93 nm² by 25 Å, with a dipole correction. Its k-mesh is 2×2 shifted for structures and 3×3 for energies, which are extrapolated from a Gaussian smearing of 0.2 eV. Each energy had a search for lower electronic states. rev-vdW-DF2's also tested for a magnet, and the other methods have spin only where it found one. Wavenumbers are with the slab held still, so by the reduced mass the stretch of a bond to one of its atoms is too low, by up to about half where that atom is much the lighter. Reactants and products are each at their lowest found, and apart, from runs that aren't among those timed here. Free molecules and solids were relaxed in rev-vdW-DF2 too, in cells and meshes of their own, and each method has one cutoff for them and the slab. Atoms count as bonded within 1.22 times the sum of their covalent radii plus 0.1 Å, and hollows of different stacking aren't told apart.", "search": "The learned potential PET-MAD began 18 scans and 40 guesses with the bonds half made, and refined the lowest, which it also tried at 24 other places. Another learned potential climbed from 32 copies of the lowest tops. DFT tried 4 of the lowest paths, and a lower one may exist. Moves between sites and conformers are taken to be faster than the step. One calculator jumped between all these structures, which is the likely cause of any warning on its trajectory's energy.", "known_errors": ["Against 15 barriers of small molecules on Ru, Rh, Ir and NiAl, derived from measurements (three are those of functionals that match molecular beams, one of them RPBE), the mean absolute error was 0.41 eV (46% of the mean size) in rev-vdW-DF2, 0.50 (55%) in r²SCAN+rVV10, 0.35 (39%) in optB88-vdW and 0.16 (18%) in RPBE. On average rev-vdW-DF2 put the 7 from the gas 0.56 eV (77%) too low, the 5 splittings on the surface 0.29 eV (31%) too low and the 3 recombinations 0.28 eV (22%) too high. In rev-vdW-DF2, 29 differences between them of over 0.2 eV (0.87 on average) were 58% off, and 86% had the right sign. So rev-vdW-DF2 missed our pass mark (0.2 eV and 25%, with differences under 50% off and 85% right in sign). RPBE met it. Trends between faces are barely tested. No measured case had a halogen, a precursor or a large ligand, or was on Mo or a silicide.", "A random 162 steps were searched again on PET-MAD alone, about three times as hard and from another seed. In rev-vdW-DF2 its top was over 0.1 eV lower (about 14% of a typical barrier) in 24, and that much higher in 11. Only 10 of the lower ones were converged saddles that lead to the products, and those were at most 0.5 eV lower.", "As a test of the program alone, VASP made r²SCAN+rVV10 single points on the same structures for 1099 steps of smaller fragments without spin. Its barriers differed from our DFT code's by a mean 0.004 eV (0.6% of their mean size), and by at most 0.03."], "outcome": "On the lowest proposed path DFT couldn't converge this step's saddle, so the barrier is only an estimate, which may be too high or too low. The top is no stationary point: DFT relaxed it with its reacting coordinates held where PET-MAD's path was highest, and with springs on any other bond within the adsorbate that was about to part. ", "reaction_energy_eV": {"rev-vdW-DF2": -0.74, "r²SCAN+rVV10": -0.94, "optB88-vdW": -0.49, "RPBE": -0.21, "range": "0.73 eV, 123% of their mean size (0.45 eV without RPBE)", "signs": "agree"}, "in_rev-vdW-DF2": {"apart": {"C2H6*": "no bond to the slab", "CH3*": "C to 3 Ru"}, "at_the_top": {"bonds_to_the_slab_Å": {"C1–Ru(s)": [2.22], "C5–Ru(s)": [2.1], "H7–Ru(s)": [1.96]}, "own_bonds_Å": {"C1–H2": 1.14, "C1–H3": 1.09, "C1–H4": 1.09, "C1–C5": 1.91, "C5–H6": 1.1, "C5–H7": 1.27, "C5–H8": 1.1}, "bader_charge_e": -0.19, "bader_charges_e": {"C1": -0.17, "H2": 0.02, "H3": 0.04, "H4": 0.04, "C5": -0.19, "H6": 0.05, "H7": -0.04, "H8": 0.05}, "work_function_eV": {"clean": 5.2, "with_it": 4.46}, "d_band_centre_of_the_bonded_atoms_when_clean_eV": -1.38, "largest_move_of_a_slab_atom_Å": 0.23, "wavenumbers_cm-1": "658i 24i 43 80 138 271 349 425 667 746 787 842 1044 1172 1182 1275 1335 1366 1428 2385 2977 2999 3052 3083"}}, "notes": ["In RPBE the reactant lies above the free molecule at this structure, so that method's rates here mean little.", "No barrier was sought between the gas and its adsorbed state."], "run_times": ["a search for a fragment's poses with the learned potential PET-MAD (64 atoms): 340 s on 16 vCPUs (Intel Xeon).", "a search for a step's saddles with the learned potential PET-MAD (64 atoms): 1,537 s on 16 vCPUs (Intel Xeon).", "rev-vdW-DF2 search for a saddle and its ends in our DFT code, with the learned potential PET-MAD choosing the steps, 2 runs (64 atoms): 554 to 4,521 s each on 16 vCPUs (AMD EPYC, Intel Xeon).", "rev-vdW-DF2 relaxation of a slab in our DFT code (56 atoms): 27 s on 16 vCPUs (AMD EPYC).", "rev-vdW-DF2 single point on a slab in our DFT code, with a search for lower electronic states, 3 runs (56 to 64 atoms): 19 to 386 s each on 16 vCPUs (AMD EPYC).", "r²SCAN+rVV10 single point on a slab in our DFT code, with a search for lower electronic states, 2 runs (56 to 64 atoms): 107 to 576 s each on 16 vCPUs (AMD EPYC, Intel Xeon).", "optB88-vdW single point on a slab in our DFT code, with a search for lower electronic states, 2 runs (56 to 64 atoms): 68 to 91 s each on 16 vCPUs (Intel Xeon).", "RPBE single point on a slab in our DFT code, with a search for lower electronic states, 2 runs (56 to 64 atoms): 29 to 53 s each on 16 vCPUs (AMD EPYC, Intel Xeon).", "searches for saddles and their ends with a learned potential, and not DFT (64 atoms): 19 s on one shared H100.", "rev-vdW-DF2 force constants of an adsorbate by finite differences in our DFT code, 2 runs (64 atoms): 320 to 392 s each on 16 vCPUs (AMD EPYC)."]}